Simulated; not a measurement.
{"formula": "La2B2C3", "space_group": "C2/m", "property": "refractive index and optical absorption", "method": {"name": "r²SCAN with spin–orbit coupling, by independent particles, with the shift that would give HSE06's gap without the coupling, and without excitons, local fields or phonons", "program": "dft"}, "notes": ["Optical spectrum by independent particles, in the DFT code with r²SCAN and spin–orbit coupling, on the structure that r²SCAN relaxed, without excitons, local fields or phonons. Each transition is smeared by 0.1 eV, which limits how well an onset is placed."], "caution": "Some of these results are doubtful; see the notes after them.", "structure": {"cell": {"a": 14.184, "b": 3.921, "c": 4.116, "beta": 94.01}, "sites": [["La", "4i", 0.352, 0, 0.7412], ["B", "4i", 0.0791, 0, 0.8067], ["C", "2a", 0, 0, 0], ["C", "4i", 0.1727, 0, 0.7084]], "relaxed_in": "r²SCAN", "starting_structure": "a calculated one from the Alexandria database"}, "values": {"refractive_index_at_589_nm": null, "onset_of_direct_absorption_at_1_per_μm_eV": null}, "ground_state": {"method": "r²SCAN", "program": "dft", "energy_above_hull_meV_per_atom": 59, "magnetic_order": "none"}, "notes_on_the_results": {"notes": ["Since the unshifted direct gap with the coupling is so narrow, none of the figures in these notes is given as a value.", "Every transition is moved up by 0.19 eV, which without the coupling would make the least direct gap 0.27 eV, as in HSE06. The coupling leaves r²SCAN's least direct gap as it is. It leaves r²SCAN's band gap as it is, so the band gap is taken as the 0.27 eV in HSE06.", "Averaged over polarisations, absorption reaches 1 per μm (10⁴ cm⁻¹) at 0.36 eV, which is 0.09 eV above the band gap of 0.27 eV, and 10 per μm at 0.62 eV. At 589 nm (2.10 eV) it is 28 per μm.", "Some polarisation reaches 1 per μm at 0.34 eV, and at 0.93 eV all of them do, a spread of 0.58 eV. The first polarisation lies at 10° from a and the last nearly perpendicular to the ab plane, 89° apart.", "Up to 7 eV, the mean ε₂, smoothed by 0.1 eV, has peaks of 13 at 0.6 eV, 11 at 1.4 eV, 7.4 at 3.3 eV and 7.4 at 5.3 eV.", "With the ions held, the mean permittivity is 19.35 in the static limit, for a long-wave index of 4.40 and a birefringence of 3.310. At 589 nm the mean refractive index is 2.76 (2.97 at 18° from a, 2.90 at 22° from c and 2.84 along b), with a birefringence of 0.133. That photon's energy lies above the direct gap, so the index there is the real part of a complex one, and can change fast with the wavelength. The mean index doesn't rise from 656 nm to 486, where it is 2.76 and 2.70, so it has no Abbe number.", "Sunlight (AM1.5G) offers 69.0 mA/cm² above the band gap of 0.27 eV, of which a film 500 nm thick on a mirror, with no reflection at its front, absorbs 68.0. With only the radiative loss of a perfect absorber with that gap, the film's efficiency would be 3.7%.", "Without the coupling, by the same functional and shift, absorption would reach 1 per μm at 0.36 eV, which is 0.09 eV above its band gap of 0.27 eV; the spread between polarisations would be 0.59 eV; at 589 nm the absorption would be 27 per μm and the index 2.76; the film's efficiency would be 3.8%.", "Local fields, which are strong in a molecule or a molecular ion, would lower the index most along its bonds, and can halve the birefringence. The shift exceeds the unshifted direct gap with the coupling, so the strength of the absorption near the edge is uncertain. With the coupling the unshifted direct gap is under 0.15 eV. In this sum one k-point at so narrow a gap stands for its whole cell of the mesh, or is missed, so the absorption near the edge and the permittivity can be out several times over. r²SCAN misplaces the f levels of La, so the transitions from or to them are unreliable.", "The remaining notes are on the crystal's structure and ground state.", "In r²SCAN, a gap as narrow as this crystal's is often half the real one, or less."], "on_the_method": {"known_error": "Our tests don't cover a spectrum that fails its checks."}}, "run_times": {"this_property": ["r²SCAN single point (7 atoms, 100 k-points): 6 s on 4 vCPUs (AMD EPYC).", "HSE06 single point with band energies, 2 runs (7 atoms, 147 k-points): 15 s (bands at 7 k-points) and 30 s (bands at 5 k-points) on 16 vCPUs.", "r²SCAN+SOC single point with band energies (7 atoms, 270 k-points, with a search for the band edges over many further k-points): 14 s on 16 vCPUs (AMD EPYC).", "r²SCAN+SOC ground state and band symmetries (7 atoms, 8×8×8 k-mesh): 34 s on 16 vCPUs (AMD EPYC).", "r²SCAN+SOC single point with independent-particle optics (7 atoms, 288 k-points, 7,776-point k-mesh for the optics, 136 bands): 5.6 min on 16 vCPUs (AMD EPYC).", "r²SCAN single point with independent-particle optics (7 atoms, 288 k-points, 7,776-point k-mesh for the optics, 68 bands): 41 s on 16 vCPUs (Intel Xeon).", "r²SCAN single point with independent-particle optics (7 atoms, 540 k-points, 270-point k-mesh for the optics, 68 bands, k·p interpolation between the k-points): 39 s on 4 vCPUs (AMD EPYC).", "Together these used 2.1 vCPU-hours."]}}